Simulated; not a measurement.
{"formula": "W3Mo", "space_group": "Immm", "property": "surface energy and work function", "of": {"face": "(1 0 1)", "termination": "half a plane of Mo, with W at 0.75 Å beneath it as cut"}, "method": {"name": "r²SCAN on a slab", "program": "dft", "known_error": "In our r²SCAN tests, work functions were 0.2 eV too low on average and up to 0.7 (37 faces of 16 crystals), and five elements' mean surface energies within 21% of measurement; compounds' are untested."}, "notes": ["The surface stress is rough: in our test on one face of a metal, it went from 0.8 to 1.9 N/m with the mesh and the thickness.", "The cut leaves half of one plane on each side, and a face that ends in a whole plane can have very different values.", "The cut breaks 33.0 W–W (2.74 to 3.16 Å), 28.2 W–Mo (2.74 to 3.17 Å) and 4.7 Mo–Mo (3.16 Å) bonds per nm², for the two new faces together.", "The slab is bare and stoichiometric. A learned potential (PET-OMat) chose its cut and starting positions, from which r²SCAN relaxed it. A reconstruction may have been missed, and no other thickness was tried.", "The values leave out spin–orbit coupling."], "values": {"surface_energy_J_per_m2": 3.92, "work_function_eV": 3.83, "tensile_surface_stress_averaged_over_directions_N_per_m": 3.7, "outer_atoms_move_out_from_slab_middle_A": {"Mo": -0.18}}, "structure": {"cell": {"a": 3.164, "b": 4.476, "c": 8.95}, "sites": [["W", "2a", 0, 0, 0], ["W", "4j", 0.5, 0, 0.2501], ["Mo", "2c", 0.5, 0.5, 0]], "relaxed_in": "r²SCAN", "starting_structure": "a calculated one from the Alexandria database", "slab": {"atoms": 40, "thickness_A": 14.9, "surface_cell": {"a": 5.25, "b": 8.22, "gamma": 100.0}}}, "ground_state": {"method": "r²SCAN", "program": "dft", "energy_above_hull_meV_per_atom": 2, "magnetic_order": "none"}, "notes_on_the_results": {"notes": ["Another cut of this face gives 3.86 J/m², as the mean of its two sides.", "Another cut of this face gives 3.91 J/m², as the mean of its two sides."]}, "run_times": {"this_property": ["The learned potential PET-OMat, first guess at the structure, which DFT may not use (4 atoms): 10 s on 4 vCPUs (Intel Xeon).", "The learned potential PET-OMat, screening and relaxations of candidate slabs, 4 runs (at most 112 atoms): from 25 s (1 face) to 84 s (13 faces) on 16 vCPUs (AMD EPYC), summing to 2.7 min.", "r²SCAN relaxation in a fixed cell, 6 runs (cell with vacuum): from 16 s (12 atoms, 108 k-points, 4 steps) to 70 s (16 atoms, 84 k-points, 5 steps) on 16 vCPUs, summing to 4.1 min.", "r²SCAN single point, 8 runs: from 10 s (12 atoms, 234 k-points, cell with vacuum) to 1.7 min (40 atoms, 77 k-points, cell with vacuum) on 16 vCPUs, summing to 7.4 min.", "r²SCAN single point, 3 runs (4 atoms): from 32 s (3,718 k-points) to 87 s (3,510 k-points) on 4 vCPUs (Intel Xeon), summing to 2.8 min.", "Together these used 4.0 vCPU-hours.", "These runs were for 6 cuts of its faces together."]}}